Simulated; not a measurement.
{"formula": "HfRu3C", "space_group": "Pm-3m", "property": "relaxed structure and formation energy", "method": {"name": "r²SCAN", "program": "dft", "known_error": "On alloys and other crystals with few anions or none in our tests, it missed measured formation enthalpies by 0.05 eV per atom and volumes by 1.5% on average. Its competing phases and elements may have used any of our builds. Put on one zero, their energies agreed within 0.13 meV per atom in nine of ten, but about one magnetic run in fifty ended in another state."}, "notes": ["A learned potential took the relaxation's first steps, and DFT finished it. No distortion of lower symmetry was looked for, except any that an order of spins or orbitals brings, so the crystal may be unstable against one.", "The values with spin–orbit coupling rest on a further run, with no atom moved. All the others leave it out.", "The hull is built from a list of measured and predicted phases of these elements, in the same method. Most of those were relaxed by a learned potential and then loosely by DFT, which in a few left the potential's cell as it was.", "In our tests the cohesive energies of 22 transition metals missed by 0.4 eV per atom on average, and a compound carries its elements' errors in proportion.", "The states at the Fermi level are averaged over about 0.1 eV.", "Our list of phases has no other structure of this formula, so none was compared."], "structure": {"cell": {"a": 4.06}, "sites": [["Hf", "1a", 0, 0, 0], ["Ru", "3c", 0, 0.5, 0.5], ["C", "1b", 0.5, 0.5, 0.5]], "relaxed_in": "r²SCAN", "before_relaxation": {"source": "a calculated one from the Open Quantum Materials Database", "space_group": "Pm-3m", "cell": {"a": 4.088}, "sites": [["Hf", "1a", 0, 0, 0], ["Ru", "3c", 0, 0.5, 0.5], ["C", "1b", 0.5, 0.5, 0.5]]}}, "values": {"formation_energy_eV_per_atom": -0.398, "energy_above_hull_meV_per_atom": 36, "cohesive_energy_eV_per_atom": 6.97, "band_gap_eV": 0.0, "states_at_fermi_level_per_eV_per_atom": 0.26, "unenhanced_sommerfeld_coefficient_mJ_per_K2_per_mol_of_atoms": 0.62, "density_g_per_cm3": 12.25, "volume_Å3_per_atom": 13.38, "magnetic_order": "none", "formation_energy_with_spin_orbit_eV_per_atom": -0.396, "band_gap_with_spin_orbit_eV": 0.0, "states_at_fermi_level_with_spin_orbit_per_eV_per_atom": 0.26, "dimensions_of_bonding": 3, "is_polar": false, "nearest_neighbours_Å": {"Ru–C": 2.03, "Hf–Ru": 2.87}, "neighbours": {"Hf": "12 Ru at 2.87 Å [cuboctahedron]", "Ru": "2 C at 2.03 Å (180° apart), 4 Hf at 2.87 Å and 8 Ru at 2.87 Å", "C": "6 Ru at 2.03 Å [CRu₆ octahedron]"}, "lowest_mixture_of_other_formulas": [{"formula": "Ru", "share_of_atoms": 0.6}, {"formula": "HfC", "space_group": "Fm-3m", "share_of_atoms": 0.4, "formation_energy_eV_per_atom": -1.086, "structure_is_from": "the Materials Project"}], "energy_above_that_mixture_meV_per_atom": 36}, "notes_on_the_results": {"notes": ["The formation energy is relative to hcp Hf, hcp Ru and graphite.", "The relaxed crystal is itself among the listed phases, one built by analogy with a form of ZrRu₃C.", "No lower state came from starting with parallel spins.", "Its electrons could fill whole bands, but these overlap the next by at least 1.77 eV."]}, "run_times": {"relaxation_and_ground_state": ["The learned potential PET-MAD, first guess at the structure, which DFT may not use (5 atoms): 14 s on 4 vCPUs (AMD EPYC).", "r²SCAN single point, 5 runs (5 atoms): from 4 s (500 k-points, light settings) to 6 s (500 k-points, spin-polarised, light settings) on 4 vCPUs (AMD EPYC), summing to 26 s.", "r²SCAN relaxation (5 atoms, 9×9×9 k-mesh, 5 steps): 8 s on 4 vCPUs (AMD EPYC).", "r²SCAN single point with band energies (5 atoms, 686 k-points, bands at 140 k-points): 9 s on 4 vCPUs (AMD EPYC).", "r²SCAN single point with density of states (5 atoms, 256 k-points, 2,048-point k-mesh for the density of states): 8 s on 4 vCPUs (AMD EPYC).", "r²SCAN+SOC single point with density of states (5 atoms, 256 k-points, 2,048-point k-mesh for the density of states): 15 s on 4 vCPUs (AMD EPYC).", "Together these used 5.3 vCPU-minutes."]}}